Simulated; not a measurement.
{"formula": "La2AgZn7", "space_group": "P-4m2", "property": "phonon-limited electrical resistivity", "method": {"name": "An attempt at harmonic phonons and their coupling to the electrons by linear response in r²SCAN, without spin–orbit coupling", "program": "dft", "known_error": "In our tests, several metals that have been made had an imaginary phonon in PBEsol, and of the 48 that didn't, three had one in r²SCAN."}, "structure": {"cell": {"a": 4.417, "c": 10.118}, "sites": [["La", "2g", 0, 0.5, 0.2556], ["Ag", "1a", 0, 0, 0], ["Zn", "1b", 0.5, 0.5, 0], ["Zn", "1c", 0.5, 0.5, 0.5], ["Zn", "1d", 0, 0, 0.5], ["Zn", "2g", 0, 0.5, 0.6257], ["Zn", "2g", 0, 0.5, 0.8675]], "relaxed_in": "r²SCAN", "starting_structure": "a calculated one from the Alexandria database"}, "values": {"resistivity_300K_microohm_cm": null}, "ground_state": {"method": "r²SCAN", "program": "dft", "energy_above_hull_meV_per_atom": 24, "magnetic_order": "none"}, "notes_on_the_results": {"notes": ["No value is given. In r²SCAN it has an imaginary harmonic phonon, of 3.6i meV at q = (0.5, 0.5, 0) in the reciprocal axes of the cell that is given. The crystal may distort, or be held by its atoms' own motion, or the functional may be wrong. A mode this small can also come from too few k-points. Over the two modes of that frequency, Zn has 78% of the atoms' mean square displacement and La 13%. That displacement is 55% along c and 45% in the plane of a and b. Of the mean square motion between Zn and its nearest neighbours (Zn and Ag), 1% is along the bonds and the rest across them."]}, "run_times": {"this_property": ["r²SCAN single point, 2 runs (10 atoms): 20 s (75 k-points) and 41 s (432 k-points) on 4 vCPUs (Intel Xeon).", "r²SCAN relaxation (10 atoms, 196 k-points, 5 steps): 8 s on 16 vCPUs (AMD EPYC).", "r²SCAN DFPT electron–phonon coupling with its ground state, Boltzmann resistivity and Eliashberg equations, stopped early after an imaginary phonon (10 atoms, 216 k-points, 8-point q-mesh): 3.9 min on 60 vCPUs (Intel Xeon).", "Together these used 4.0 vCPU-hours."]}}